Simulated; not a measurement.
{"material": "Rh on AlGaN₂(10-10)", "family": "contacts to nitride semiconductors", "design": {"semiconductor": "AlGaN2", "face": "(10-10)", "contact": "Rh"}, "name": "Rh on AlGaN₂(10-10)", "semiconductor": "AlGaN2", "semiconductor_face": "(10-10)", "contact": "Rh", "contact_structure": "fcc", "contact_space_group": "Fm-3m", "spin": "none, so any magnetic order is left out", "terminating_element": null, "segregated_element": null, "method": "Periodic cells of alternating semiconductor and contact, each with two interfaces and its own orientation of the contact, which takes the strain. The learned potential PET-MAD chose each cell's endings and arrangement. Our DFT code then relaxed all but the semiconductor's middle in r²SCAN (PAW, 480 eV). A barrier joins r²SCAN's Fermi level to the bulk's HSE06 band edges through the electrostatic potential in that middle, with spin–orbit coupling in the valence edge. It is the named face's, and the interface energy is the mean of that face's and the opposite one's. The interface energy is against the bulk semiconductor and the strained contact, whose strain energy is the learned potential's, at the chemical potentials given, and against the pure element for any added atoms. A relaxation has settled once its forces are under 0.12 eV/Å and the next step promises under 0.03 eV, or once they are under 0.35 eV/Å and two steps have gained under 0.03 eV.", "check_against_measurements": {"summary": "This method failed its comparison with measurements on such contacts. Against published electron barriers of 13 contacts on GaN and AlN, it was 1.16 eV off (root mean square), though studies of n-type and p-type layers differ by more than that among themselves. Within one study, the difference between two contacts was 1.00 eV off, which is worse than the 0.42 eV of predicting none. AlGaN₂, BN, most compounds and interface energies are unchecked. That comparison came before the search was made to favour stoichiometric faces, and a rerun of most of its cases was still worse than predicting none. The calculated gaps of GaN and AlN are 3.15 and 5.61 eV, against a measured 3.43 (Liu et al., MRS Proceedings) and 6.02 (Physical Review B 82, 075208, 2010). So these values are this method's, and aren't known to be a real contact's.", "properties": {}}, "notes": ["this face is nonpolar, but the ordered crystal's two sides differ, so the barrier is one side's, and is rough, as the potential's slope in the semiconductor's middle is followed in a straight line to the face", "every interface is clean and at 0 K; the search lets the outer 3 to 4 Å of each crystal mix, which for a reactive metal can take up most or all of the contact, as that may be only 11 Å thick", "the search is short and can miss the lowest arrangement, and the barriers have no image lowering or band bending", "the k-mesh is shifted to leave out the zone's centre, so states at a band's very edge aren't sampled; a negative barrier means that the Fermi level lies in the band, and its size is rough", "VASP supplied the band edges' small steps from the k-mesh to the true extrema, and the spin–orbit shift", "AlGaN₂ is an ordered crystal, which stands for the alloy with equal parts"], "caution": "Some of these results are doubtful; see the notes after them.", "electron_barrier_eV": 2.03, "hole_barrier_eV": 2.15, "hse06_band_gap_eV": 4.18, "interface_energy_J_per_m2": 2.13, "values_are": "means over the cells", "cells_without_a_result": 0, "barrier_standard_error_eV": 0.14, "barrier_standard_error_is": "from the 0.27 eV by which such a contact's cells usually scatter", "chemical_potentials_against_the_elements_eV": {"Al": -1.51, "Ga": -1.51, "N": -0.76, "Rh": 0.0}, "cells": [{"contact_face": "(311)", "contact_strains_percent": [1.4, -0.9], "area_angstrom2": 48.1, "formula": "Al31Ga27N54Rh44", "electron_barrier_eV": 2.08, "hole_barrier_eV": 2.1, "interface_energy_J_per_m2": 2.24, "rough_electron_barrier_at_the_opposite_face_eV": 1.65, "k_mesh": [4, 4, 1], "largest_force_eV_per_angstrom": 0.093, "relaxation_settled": true, "thickest_mixed_layer_angstrom": 1.0, "contact_atoms": 44, "contact_atoms_over_3.6_angstrom_from_the_semiconductors": 24, "structure_from_the_learned_potential": {"lattice_angstrom": [[3.145, 5.098, 0.0], [-6.291, 5.098, 0.0], [-1.666, 2.155, 38.786]], "species": ["Rh", "Rh", "Rh", "Rh", "Rh", "Rh", "Rh", "Rh", "Rh", "Rh", "Rh", "Al", "Al", "Rh", "N", "Al", "Al", "N", "Al", "Ga", "Ga", "N", "N", "N", "Ga", "N", "N", "Al", "Al", "Al", "N", "Ga", "N", "N", "N", "Ga", "Ga", "Al", "N", "Al", "N", "Al", "N", "Ga", "N", "Ga", "N", "Ga", "N", "Al", "N", "Al", "N", "Al", "N", "Ga", "N", "Ga", "N", "Ga", "N", "Al", "N", "Al", "N", "Al", "N", "Ga", "N", "Ga", "N", "Ga", "N", "Al", "N", "Al", "N", "Al", "N", "Ga", "N", "Ga", "N", "Ga", "N", "Al", "N", "Al", "N", "Al", "N", "Ga", "N", "Ga", "N", "Ga", "N", "Al", "Al", "Al", "N", "N", "N", "N", "N", "N", "Ga", "Ga", "Ga", "Al", "Al", "Al", "N", "N", "N", "N", "N", "N", "Ga", "Ga", "Ga", "Al", "Al", "N", "Rh", "Rh", "Rh", "Rh", "Rh", "Rh", "Rh", "Rh", "Rh", "Rh", "Rh", "Rh", "Rh", "Rh", "Rh", "Rh", "Rh", "Rh", "Rh", "Rh", "Rh", "Rh", "Rh", "Rh", "Rh", "Rh", "Rh", "Rh", "Rh", "Rh", "Rh", "Rh"], "cartesian_positions_angstrom": [[-0.034, 2.364, -15.816], [-5.526, 4.881, -15.763], [-1.615, 7.407, -15.747], [-0.833, 4.883, -15.761], [-3.203, 4.189, -14.685], [0.76, 6.719, -14.642], [-3.94, 6.68, -14.629], [1.458, 4.211, -14.622], [-0.058, 0.942, -13.597], [-2.38, 8.607, -13.459], [-1.552, 5.912, -13.449], [-0.902, 3.466, -13.348], [1.598, 2.81, -12.692], [-3.162, 2.828, -12.393], [0.124, 3.347, -11.498], [-3.127, 5.063, -11.413], [0.0, 5.35, -11.38], [-3.276, 8.3, -11.377], [-3.13, 10.198, -11.306], [-1.586, 2.598, -10.561], [-1.579, 7.624, -10.555], [-4.692, 5.681, -10.429], [1.619, 5.722, -10.417], [-1.624, 5.653, -10.4], [-4.754, 7.62, -10.256], [-1.585, 8.29, -8.696], [-1.562, 3.199, -8.694], [-1.578, 5.09, -8.607], [-4.708, 5.075, -8.603], [1.577, 5.142, -8.6], [1.568, 3.244, -8.553], [-0.004, 7.642, -7.76], [0.014, 0.585, -7.715], [-0.006, 5.682, -7.72], [-3.148, 5.668, -7.709], [-3.122, 7.631, -7.702], [-0.027, 2.547, -7.694], [-3.145, 5.098, -5.888], [-3.146, 3.203, -5.935], [0.003, 0.009, -5.89], [-3.14, 8.31, -5.908], [-0.001, 5.115, -5.893], [-0.007, 3.219, -5.902], [-1.573, 7.647, -4.994], [-1.573, 5.681, -4.994], [1.573, 2.55, -4.994], [-4.718, 5.681, -4.994], [-1.573, 2.55, -4.994], [1.573, 5.681, -4.994], [-1.573, 5.109, -3.178], [-1.573, 3.217, -3.178], [-4.718, 5.109, -3.178], [-1.573, 8.314, -3.178], [1.573, 5.109, -3.178], [1.573, 3.217, -3.178], [-3.145, 2.55, -2.27], [0.0, 5.681, -2.27], [-3.145, 7.647, -2.27], [-3.145, 5.681, -2.27], [0.0, 2.55, -2.27], [0.0, 0.584, -2.27], [0.0, 5.109, -0.454], [0.0, 3.217, -0.454], [-3.145, 5.109, -0.454], [-3.145, 3.217, -0.454], [0.0, 0.012, -0.454], [-3.145, 8.314, -0.454], [-1.573, 2.55, 0.454], [1.573, 5.681, 0.454], [-1.573, 7.647, 0.454], [-1.573, 5.681, 0.454], [1.573, 2.55, 0.454], [-4.718, 5.681, 0.454], [1.573, 5.109, 2.27], [1.573, 3.217, 2.27], [-1.573, 5.109, 2.27], [-1.573, 3.217, 2.27], [-4.718, 5.109, 2.27], [-1.573, 8.314, 2.27], [0.0, 2.55, 3.178], [0.0, 0.584, 3.178], [-3.145, 2.55, 3.178], [0.0, 5.681, 3.178], [-3.145, 7.647, 3.178], [-3.145, 5.681, 3.178], [0.0, 0.012, 4.994], [-3.145, 8.314, 4.994], [0.0, 5.109, 4.994], [0.0, 3.217, 4.994], [-3.145, 5.109, 4.994], [-3.145, 3.217, 4.994], [1.574, 2.556, 5.901], [-4.72, 5.688, 5.889], [-1.572, 2.552, 5.901], [1.571, 5.686, 5.903], [-1.573, 7.65, 5.904], [-1.57, 5.686, 5.901], [-4.723, 5.111, 7.684], [-1.565, 5.112, 7.706], [1.57, 5.115, 7.711], [1.579, 3.221, 7.727], [-1.572, 3.217, 7.729], [-1.574, 8.313, 7.739], [-3.156, 5.687, 8.576], [0.007, 0.595, 8.598], [-0.0, 5.686, 8.633], [0.004, 7.638, 8.631], [0.007, 2.567, 8.633], [-3.148, 7.644, 8.64], [-3.165, 5.098, 10.349], [-3.128, 10.193, 10.378], [-0.001, 5.15, 10.467], [0.03, 3.261, 10.454], [-3.127, 3.219, 10.47], [-3.171, 8.31, 10.492], [-1.642, 5.729, 11.247], [1.62, 5.762, 11.268], [-4.707, 5.645, 11.271], [-1.537, 2.638, 11.378], [-4.74, 7.596, 11.413], [-1.567, 7.783, 11.452], [-2.35, 5.649, 12.962], [2.186, 5.39, 12.976], [-1.044, 3.045, 13.28], [-4.751, 4.986, 13.383], [0.761, 2.412, 13.795], [-0.962, 7.536, 13.893], [-0.212, 4.83, 13.94], [-1.718, 1.794, 14.792], [-3.284, 6.826, 14.999], [2.274, 4.219, 15.044], [-2.565, 4.273, 15.066], [-1.738, 8.661, 16.093], [-5.613, 6.089, 16.08], [-0.871, 6.112, 16.142], [-0.132, 3.543, 16.199], [-3.291, 5.417, 17.278], [-4.086, 7.941, 17.337], [1.452, 5.426, 17.249], [-2.493, 2.851, 17.317], [-1.701, 7.263, 18.411], [-5.638, 4.711, 18.402], [-0.135, 2.154, 18.422], [-0.918, 4.721, 18.426], [-3.278, 4.029, 19.563], [-4.07, 6.559, 19.58], [1.445, 4.031, 19.575], [0.661, 6.559, 19.567], [-1.699, 5.896, 20.704], [-2.499, 8.436, 20.716], [-0.139, 0.772, 20.749], [-0.917, 3.326, 20.697], [-0.108, 7.745, 21.816], [-4.051, 5.183, 21.873], [1.443, 2.638, 21.818], [0.643, 5.187, 21.872]]}, "structure_relaxed_in_r2scan": {"lattice_angstrom": [[3.145, 5.098, 0.0], [-6.291, 5.098, 0.0], [-1.64, 2.198, 38.784]], "species": ["Rh", "Rh", "Rh", "Rh", "Rh", "Rh", "Rh", "Rh", "Rh", "Rh", "Rh", "Al", "Al", "Rh", "N", "Al", "Al", "N", "Al", "Ga", "Ga", "N", "N", "N", "Ga", "N", "N", "Al", "Al", "Al", "N", "Ga", "N", "N", "N", "Ga", "Ga", "Al", "N", "Al", "N", "Al", "N", "Ga", "N", "Ga", "N", "Ga", "N", "Al", "N", "Al", "N", "Al", "N", "Ga", "N", "Ga", "N", "Ga", "N", "Al", "N", "Al", "N", "Al", "N", "Ga", "N", "Ga", "N", "Ga", "N", "Al", "N", "Al", "N", "Al", "N", "Ga", "N", "Ga", "N", "Ga", "N", "Al", "N", "Al", "N", "Al", "N", "Ga", "N", "Ga", "N", "Ga", "N", "Al", "Al", "Al", "N", "N", "N", "N", "N", "N", "Ga", "Ga", "Ga", "Al", "Al", "Al", "N", "N", "N", "N", "N", "N", "Ga", "Ga", "Ga", "Al", "Al", "N", "Rh", "Rh", "Rh", "Rh", "Rh", "Rh", "Rh", "Rh", "Rh", "Rh", "Rh", "Rh", "Rh", "Rh", "Rh", "Rh", "Rh", "Rh", "Rh", "Rh", "Rh", "Rh", "Rh", "Rh", "Rh", "Rh", "Rh", "Rh", "Rh", "Rh", "Rh", "Rh"], "cartesian_positions_angstrom": [[-0.039, 2.342, -15.831], [-5.537, 4.871, -15.765], [-1.628, 7.392, -15.764], [-0.841, 4.861, -15.775], [-3.217, 4.171, -14.716], [0.725, 6.701, -14.651], [-3.947, 6.68, -14.644], [1.475, 4.191, -14.652], [-0.076, 0.939, -13.614], [-2.403, 8.59, -13.438], [-1.584, 5.928, -13.468], [-0.891, 3.487, -13.437], [1.558, 2.803, -12.698], [-3.148, 2.857, -12.412], [0.126, 3.355, -11.476], [-3.116, 5.083, -11.391], [-0.011, 5.35, -11.378], [-3.284, 8.314, -11.374], [-3.131, 10.214, -11.323], [-1.574, 2.607, -10.574], [-1.576, 7.637, -10.57], [-4.692, 5.696, -10.42], [1.617, 5.725, -10.413], [-1.621, 5.669, -10.375], [-4.757, 7.636, -10.258], [-1.581, 8.3, -8.692], [-1.559, 3.204, -8.684], [-1.576, 5.096, -8.602], [-4.708, 5.085, -8.609], [1.578, 5.146, -8.609], [1.571, 3.246, -8.544], [-0.001, 7.647, -7.765], [0.014, 0.59, -7.709], [-0.002, 5.688, -7.712], [-3.148, 5.676, -7.7], [-3.115, 7.636, -7.707], [-0.026, 2.549, -7.696], [-3.146, 5.099, -5.891], [-3.145, 3.204, -5.93], [0.002, 0.009, -5.894], [-3.14, 8.311, -5.903], [-0.0, 5.115, -5.896], [-0.006, 3.219, -5.896], [-1.573, 7.647, -4.994], [-1.573, 5.681, -4.994], [1.573, 2.55, -4.994], [-4.718, 5.681, -4.994], [-1.573, 2.55, -4.994], [1.573, 5.681, -4.994], [-1.573, 5.109, -3.178], [-1.573, 3.217, -3.178], [-4.718, 5.109, -3.178], [-1.573, 8.314, -3.178], [1.573, 5.109, -3.178], [1.573, 3.217, -3.178], [-3.145, 2.55, -2.27], [0.0, 5.681, -2.27], [-3.145, 7.647, -2.27], [-3.145, 5.681, -2.27], [0.0, 2.55, -2.27], [0.0, 0.584, -2.27], [0.0, 5.109, -0.454], [0.0, 3.217, -0.454], [-3.145, 5.109, -0.454], [-3.145, 3.217, -0.454], [0.0, 0.012, -0.454], [-3.145, 8.314, -0.454], [-1.573, 2.55, 0.454], [1.573, 5.681, 0.454], [-1.573, 7.647, 0.454], [-1.573, 5.681, 0.454], [1.573, 2.55, 0.454], [-4.718, 5.681, 0.454], [1.573, 5.109, 2.27], [1.573, 3.217, 2.27], [-1.573, 5.109, 2.27], [-1.573, 3.217, 2.27], [-4.718, 5.109, 2.27], [-1.573, 8.314, 2.27], [0.0, 2.55, 3.178], [0.0, 0.584, 3.178], [-3.145, 2.55, 3.178], [0.0, 5.681, 3.178], [-3.145, 7.647, 3.178], [-3.145, 5.681, 3.178], [0.0, 0.012, 4.994], [-3.145, 8.314, 4.994], [0.0, 5.109, 4.994], [0.0, 3.217, 4.994], [-3.145, 5.109, 4.994], [-3.145, 3.217, 4.994], [1.574, 2.554, 5.906], [-4.72, 5.688, 5.883], [-1.572, 2.552, 5.905], [1.571, 5.686, 5.896], [-1.574, 7.648, 5.91], [-1.57, 5.686, 5.895], [-4.727, 5.109, 7.683], [-1.567, 5.112, 7.707], [1.566, 5.114, 7.709], [1.579, 3.219, 7.727], [-1.574, 3.216, 7.728], [-1.578, 8.31, 7.741], [-3.159, 5.689, 8.561], [0.002, 0.597, 8.584], [-0.0, 5.685, 8.624], [0.0, 7.635, 8.638], [0.006, 2.567, 8.638], [-3.152, 7.644, 8.66], [-3.172, 5.098, 10.34], [-3.135, 10.196, 10.371], [-0.005, 5.15, 10.468], [0.027, 3.26, 10.449], [-3.131, 3.216, 10.467], [-3.179, 8.313, 10.506], [-1.65, 5.729, 11.215], [1.621, 5.768, 11.263], [-4.713, 5.647, 11.244], [-1.537, 2.637, 11.374], [-4.754, 7.587, 11.436], [-1.567, 7.789, 11.472], [-2.321, 5.648, 12.946], [2.183, 5.369, 12.975], [-1.061, 3.063, 13.279], [-4.733, 4.992, 13.396], [0.736, 2.41, 13.82], [-0.963, 7.518, 13.9], [-0.208, 4.833, 13.937], [-1.679, 1.786, 14.816], [-3.281, 6.826, 14.958], [2.259, 4.234, 15.047], [-2.556, 4.267, 15.035], [-1.726, 8.68, 16.078], [-5.607, 6.098, 16.093], [-0.892, 6.113, 16.137], [-0.132, 3.541, 16.201], [-3.282, 5.43, 17.273], [-4.08, 7.954, 17.323], [1.43, 5.438, 17.241], [-2.497, 2.867, 17.304], [-1.708, 7.289, 18.396], [-5.641, 4.718, 18.395], [-0.136, 2.159, 18.42], [-0.915, 4.734, 18.43], [-3.265, 4.05, 19.55], [-4.064, 6.561, 19.569], [1.461, 4.037, 19.557], [0.671, 6.571, 19.556], [-1.676, 5.908, 20.684], [-2.483, 8.453, 20.71], [-0.119, 0.794, 20.746], [-0.909, 3.333, 20.687], [-0.093, 7.756, 21.803], [-4.038, 5.19, 21.87], [1.462, 2.666, 21.803], [0.674, 5.198, 21.843]]}}, {"contact_face": "(311)", "contact_strains_percent": [1.4, -0.9], "area_angstrom2": 48.1, "formula": "Al29Ga28N54Rh44", "electron_barrier_eV": 1.85, "hole_barrier_eV": 2.33, "interface_energy_J_per_m2": 2.42, "rough_electron_barrier_at_the_opposite_face_eV": 2.02, "k_mesh": [4, 4, 1], "largest_force_eV_per_angstrom": 0.107, "relaxation_settled": true, "thickest_mixed_layer_angstrom": 0.0, "contact_atoms": 44, "contact_atoms_over_3.6_angstrom_from_the_semiconductors": 26, "structure_from_the_learned_potential": {"lattice_angstrom": [[3.145, 5.098, 0.0], [-6.291, 5.098, 0.0], [2.519, 1.577, 38.548]], "species": ["Rh", "Rh", "Rh", "Rh", "Rh", "Rh", "Rh", "Rh", "Rh", "Rh", "Rh", "Rh", "Al", "Al", "N", "N", "Al", "Al", "N", "Ga", "N", "N", "Ga", "N", "Ga", "N", "Al", "Al", "N", "Al", "N", "N", "N", "N", "Ga", "Ga", "Ga", "Al", "N", "Al", "N", "Al", "N", "Ga", "N", "Ga", "N", "Ga", "N", "Al", "N", "Al", "N", "Al", "N", "Ga", "N", "Ga", "N", "Ga", "N", "Al", "N", "Al", "N", "Al", "N", "Ga", "N", "Ga", "N", "Ga", "N", "Al", "N", "Al", "N", "Al", "N", "Ga", "N", "Ga", "N", "Ga", "N", "Al", "N", "Al", "N", "Al", "N", "Ga", "N", "Ga", "N", "Ga", "N", "Al", "Al", "Al", "N", "N", "N", "N", "N", "N", "Ga", "Ga", "Ga", "Al", "Al", "Al", "N", "N", "N", "N", "N", "N", "Ga", "Ga", "Ga", "Al", "Ga", "Rh", "Rh", "Rh", "Rh", "Rh", "Rh", "Rh", "Rh", "Rh", "Rh", "Rh", "Rh", "Rh", "Rh", "Rh", "Rh", "Rh", "Rh", "Rh", "Rh", "Rh", "Rh", "Rh", "Rh", "Rh", "Rh", "Rh", "Rh", "Rh", "Rh", "Rh", "Rh"], "cartesian_positions_angstrom": [[-4.041, 7.268, -15.769], [-2.474, 2.131, -15.697], [-3.247, 4.702, -15.683], [1.546, 4.727, -15.665], [-0.106, 2.935, -14.818], [-1.625, 7.947, -14.556], [-0.872, 5.386, -14.472], [-5.523, 5.46, -14.385], [-3.124, 6.09, -13.544], [-3.906, 8.562, -13.446], [-2.487, 3.462, -13.407], [1.468, 5.98, -13.399], [0.292, 2.27, -12.709], [0.032, 5.075, -11.373], [-3.094, 3.241, -11.4], [-3.197, 8.305, -11.396], [-3.147, 5.1, -11.289], [3.077, 5.055, -11.315], [0.026, 3.204, -11.182], [-1.562, 7.642, -10.618], [-1.541, 5.695, -10.482], [-4.753, 5.683, -10.452], [-1.602, 2.539, -10.412], [1.551, 5.69, -10.385], [-4.66, 7.642, -10.339], [-1.577, 8.284, -8.719], [-1.562, 5.116, -8.628], [-4.731, 5.076, -8.618], [-1.581, 3.222, -8.614], [1.566, 5.101, -8.571], [1.587, 3.214, -8.566], [-3.149, 5.671, -7.739], [0.005, 0.581, -7.71], [-0.008, 5.687, -7.71], [-0.018, 7.654, -7.733], [-3.116, 7.635, -7.716], [-0.009, 2.546, -7.7], [-3.145, 5.105, -5.902], [-3.152, 3.211, -5.914], [0.003, 0.006, -5.889], [-3.137, 8.306, -5.907], [-0.003, 5.11, -5.891], [-0.002, 3.216, -5.897], [-1.573, 7.647, -4.994], [-1.573, 5.681, -4.994], [1.573, 2.55, -4.994], [-4.718, 5.681, -4.994], [-1.573, 2.55, -4.994], [1.573, 5.681, -4.994], [-1.573, 5.109, -3.178], [-1.573, 3.217, -3.178], [-4.718, 5.109, -3.178], [-1.573, 8.314, -3.178], [1.573, 5.109, -3.178], [1.573, 3.217, -3.178], [-3.145, 2.55, -2.27], [0.0, 5.681, -2.27], [-3.145, 7.647, -2.27], [-3.145, 5.681, -2.27], [0.0, 2.55, -2.27], [0.0, 0.584, -2.27], [0.0, 5.109, -0.454], [0.0, 3.217, -0.454], [-3.145, 5.109, -0.454], [-3.145, 3.217, -0.454], [0.0, 0.012, -0.454], [-3.145, 8.314, -0.454], [-1.573, 2.55, 0.454], [1.573, 5.681, 0.454], [-1.573, 7.647, 0.454], [-1.573, 5.681, 0.454], [1.573, 2.55, 0.454], [-4.718, 5.681, 0.454], [1.573, 5.109, 2.27], [1.573, 3.217, 2.27], [-1.573, 5.109, 2.27], [-1.573, 3.217, 2.27], [-4.718, 5.109, 2.27], [-1.573, 8.314, 2.27], [0.0, 2.55, 3.178], [0.0, 0.584, 3.178], [-3.145, 2.55, 3.178], [0.0, 5.681, 3.178], [-3.145, 7.647, 3.178], [-3.145, 5.681, 3.178], [0.0, 0.012, 4.994], [-3.145, 8.314, 4.994], [0.0, 5.109, 4.994], [0.0, 3.217, 4.994], [-3.145, 5.109, 4.994], [-3.145, 3.217, 4.994], [1.573, 2.547, 5.896], [-4.718, 5.682, 5.916], [-1.574, 2.556, 5.904], [1.574, 5.689, 5.891], [-1.571, 7.657, 5.902], [-1.575, 5.689, 5.891], [-1.58, 5.113, 7.679], [1.58, 5.106, 7.678], [-4.718, 5.113, 7.733], [1.57, 3.211, 7.726], [-1.57, 8.319, 7.734], [-1.571, 3.22, 7.746], [-0.001, 5.708, 8.556], [-0.03, 0.581, 8.625], [-3.117, 5.68, 8.628], [0.008, 2.528, 8.63], [-3.144, 7.645, 8.628], [-0.007, 7.679, 8.659], [-0.002, 5.078, 10.269], [3.094, 5.12, 10.442], [-3.088, 5.126, 10.447], [-3.141, 8.338, 10.441], [0.023, 3.206, 10.477], [-3.156, 3.235, 10.529], [-4.714, 5.774, 11.147], [-1.465, 5.705, 11.36], [1.456, 5.67, 11.362], [-1.56, 2.577, 11.433], [-4.662, 7.712, 11.484], [-1.62, 7.691, 11.486], [0.03, 5.293, 12.757], [-4.732, 5.1, 12.905], [-3.105, 8.34, 13.573], [-2.279, 5.837, 13.598], [-0.754, 0.771, 13.666], [-1.54, 3.287, 13.764], [0.846, 3.962, 14.736], [-3.824, 3.948, 14.853], [-4.651, 6.574, 14.859], [0.04, 6.568, 14.864], [-2.294, 7.23, 15.902], [-3.098, 9.769, 15.9], [-0.692, 2.133, 15.928], [-1.495, 4.71, 15.984], [-3.869, 5.383, 17.102], [-3.07, 2.854, 17.166], [0.85, 5.374, 17.091], [1.652, 2.849, 17.144], [-2.304, 8.628, 18.223], [-1.514, 6.087, 18.243], [-0.722, 3.528, 18.231], [0.068, 0.976, 18.221], [-3.864, 6.764, 19.388], [-3.077, 4.228, 19.407], [0.842, 6.778, 19.379], [1.639, 4.229, 19.382], [-5.431, 4.935, 20.551], [-1.514, 7.461, 20.531], [-0.724, 4.921, 20.564], [0.066, 2.371, 20.524], [-3.873, 8.128, 21.643], [-3.066, 5.615, 21.697], [-2.297, 3.057, 21.696], [1.598, 5.651, 21.596]]}, "structure_relaxed_in_r2scan": {"lattice_angstrom": [[3.145, 5.098, 0.0], [-6.291, 5.098, 0.0], [2.46, 1.555, 38.572]], "species": ["Rh", "Rh", "Rh", "Rh", "Rh", "Rh", "Rh", "Rh", "Rh", "Rh", "Rh", "Rh", "Al", "Al", "N", "N", "Al", "Al", "N", "Ga", "N", "N", "Ga", "N", "Ga", "N", "Al", "Al", "N", "Al", "N", "N", "N", "N", "Ga", "Ga", "Ga", "Al", "N", "Al", "N", "Al", "N", "Ga", "N", "Ga", "N", "Ga", "N", "Al", "N", "Al", "N", "Al", "N", "Ga", "N", "Ga", "N", "Ga", "N", "Al", "N", "Al", "N", "Al", "N", "Ga", "N", "Ga", "N", "Ga", "N", "Al", "N", "Al", "N", "Al", "N", "Ga", "N", "Ga", "N", "Ga", "N", "Al", "N", "Al", "N", "Al", "N", "Ga", "N", "Ga", "N", "Ga", "N", "Al", "Al", "Al", "N", "N", "N", "N", "N", "N", "Ga", "Ga", "Ga", "Al", "Al", "Al", "N", "N", "N", "N", "N", "N", "Ga", "Ga", "Ga", "Al", "Ga", "Rh", "Rh", "Rh", "Rh", "Rh", "Rh", "Rh", "Rh", "Rh", "Rh", "Rh", "Rh", "Rh", "Rh", "Rh", "Rh", "Rh", "Rh", "Rh", "Rh", "Rh", "Rh", "Rh", "Rh", "Rh", "Rh", "Rh", "Rh", "Rh", "Rh", "Rh", "Rh"], "cartesian_positions_angstrom": [[-3.996, 7.271, -15.767], [-2.435, 2.132, -15.718], [-3.207, 4.695, -15.734], [1.569, 4.721, -15.725], [-0.076, 2.914, -14.812], [-1.591, 7.949, -14.609], [-0.83, 5.376, -14.497], [-5.502, 5.447, -14.475], [-3.1, 6.092, -13.595], [-3.859, 8.596, -13.453], [-2.52, 3.484, -13.42], [1.524, 6.009, -13.463], [0.422, 2.238, -12.712], [0.036, 5.08, -11.408], [-3.099, 3.262, -11.397], [-3.204, 8.326, -11.365], [-3.164, 5.124, -11.317], [3.052, 5.065, -11.294], [0.033, 3.197, -11.206], [-1.562, 7.648, -10.614], [-1.546, 5.695, -10.489], [-4.765, 5.696, -10.443], [-1.6, 2.545, -10.43], [1.529, 5.691, -10.363], [-4.667, 7.662, -10.315], [-1.579, 8.29, -8.708], [-1.565, 5.119, -8.646], [-4.737, 5.084, -8.624], [-1.581, 3.224, -8.615], [1.555, 5.112, -8.568], [1.581, 3.223, -8.54], [-3.151, 5.675, -7.739], [-0.001, 0.585, -7.703], [-0.019, 5.692, -7.701], [-0.018, 7.656, -7.738], [-3.116, 7.636, -7.713], [-0.017, 2.547, -7.698], [-3.145, 5.105, -5.908], [-3.151, 3.211, -5.912], [0.002, 0.006, -5.891], [-3.137, 8.306, -5.901], [-0.006, 5.11, -5.892], [-0.003, 3.216, -5.89], [-1.573, 7.647, -4.994], [-1.573, 5.681, -4.994], [1.573, 2.55, -4.994], [-4.718, 5.681, -4.994], [-1.573, 2.55, -4.994], [1.573, 5.681, -4.994], [-1.573, 5.109, -3.178], [-1.573, 3.217, -3.178], [-4.718, 5.109, -3.178], [-1.573, 8.314, -3.178], [1.573, 5.109, -3.178], [1.573, 3.217, -3.178], [-3.145, 2.55, -2.27], [0.0, 5.681, -2.27], [-3.145, 7.647, -2.27], [-3.145, 5.681, -2.27], [0.0, 2.55, -2.27], [0.0, 0.584, -2.27], [0.0, 5.109, -0.454], [0.0, 3.217, -0.454], [-3.145, 5.109, -0.454], [-3.145, 3.217, -0.454], [0.0, 0.012, -0.454], [-3.145, 8.314, -0.454], [-1.573, 2.55, 0.454], [1.573, 5.681, 0.454], [-1.573, 7.647, 0.454], [-1.573, 5.681, 0.454], [1.573, 2.55, 0.454], [-4.718, 5.681, 0.454], [1.573, 5.109, 2.27], [1.573, 3.217, 2.27], [-1.573, 5.109, 2.27], [-1.573, 3.217, 2.27], [-4.718, 5.109, 2.27], [-1.573, 8.314, 2.27], [0.0, 2.55, 3.178], [0.0, 0.584, 3.178], [-3.145, 2.55, 3.178], [0.0, 5.681, 3.178], [-3.145, 7.647, 3.178], [-3.145, 5.681, 3.178], [0.0, 0.012, 4.994], [-3.145, 8.314, 4.994], [0.0, 5.109, 4.994], [0.0, 3.217, 4.994], [-3.145, 5.109, 4.994], [-3.145, 3.217, 4.994], [1.572, 2.547, 5.901], [-4.718, 5.683, 5.91], [-1.573, 2.557, 5.913], [1.574, 5.692, 5.885], [-1.57, 7.657, 5.906], [-1.574, 5.69, 5.885], [-1.58, 5.114, 7.68], [1.582, 5.11, 7.678], [-4.716, 5.115, 7.733], [1.571, 3.214, 7.723], [-1.564, 8.32, 7.73], [-1.568, 3.221, 7.752], [0.001, 5.714, 8.544], [-0.025, 0.592, 8.611], [-3.117, 5.682, 8.616], [0.013, 2.539, 8.654], [-3.14, 7.646, 8.628], [-0.006, 7.684, 8.678], [-0.002, 5.095, 10.267], [3.097, 5.126, 10.432], [-3.088, 5.123, 10.446], [-3.13, 8.346, 10.414], [0.029, 3.219, 10.497], [-3.158, 3.235, 10.539], [-4.708, 5.78, 11.125], [-1.468, 5.719, 11.34], [1.462, 5.676, 11.345], [-1.559, 2.571, 11.464], [-4.631, 7.718, 11.489], [-1.634, 7.694, 11.502], [0.016, 5.228, 12.749], [-4.76, 5.137, 12.904], [-3.142, 8.358, 13.607], [-2.245, 5.856, 13.624], [-0.78, 0.777, 13.665], [-1.547, 3.311, 13.79], [0.84, 3.974, 14.756], [-3.857, 3.962, 14.837], [-4.652, 6.58, 14.856], [0.041, 6.573, 14.828], [-2.298, 7.231, 15.907], [-3.098, 9.786, 15.908], [-0.715, 2.141, 15.919], [-1.492, 4.723, 15.972], [-3.875, 5.379, 17.09], [-3.075, 2.846, 17.144], [0.854, 5.371, 17.098], [1.649, 2.844, 17.142], [-2.305, 8.624, 18.235], [-1.512, 6.089, 18.239], [-0.73, 3.527, 18.233], [0.066, 0.979, 18.222], [-3.879, 6.753, 19.378], [-3.088, 4.223, 19.394], [0.835, 6.773, 19.383], [1.637, 4.226, 19.389], [-5.44, 4.914, 20.552], [-1.524, 7.446, 20.525], [-0.734, 4.903, 20.545], [0.044, 2.363, 20.512], [-3.894, 8.121, 21.629], [-3.092, 5.608, 21.678], [-2.318, 3.047, 21.677], [1.6, 5.634, 21.625]]}}, {"contact_face": "(100)", "contact_strains_percent": [-0.1, -4.7], "area_angstrom2": 48.1, "formula": "Al31Ga27N55Rh48", "electron_barrier_eV": 1.91, "hole_barrier_eV": 2.28, "interface_energy_J_per_m2": 2.01, "rough_electron_barrier_at_the_opposite_face_eV": 2.0, "k_mesh": [4, 4, 1], "largest_force_eV_per_angstrom": 0.095, "relaxation_settled": true, "thickest_mixed_layer_angstrom": 0.0, "contact_atoms": 48, "contact_atoms_over_3.6_angstrom_from_the_semiconductors": 29, "structure_from_the_learned_potential": {"lattice_angstrom": [[3.145, 5.098, 0.0], [-6.291, 5.098, 0.0], [-2.61, 1.373, 39.676]], "species": ["Rh", "Rh", "Rh", "Rh", "Rh", "Rh", "Rh", "Rh", "Rh", "Rh", "Rh", "Rh", "Al", "Rh", "N", "N", "Al", "N", "Al", "Al", "Ga", "Ga", "Ga", "N", "N", "N", "N", "N", "N", "Al", "Al", "Al", "N", "N", "Ga", "N", "Ga", "Ga", "Al", "N", "Al", "N", "Al", "N", "Ga", "N", "Ga", "N", "Ga", "N", "Al", "N", "Al", "N", "Al", "N", "Ga", "N", "Ga", "N", "Ga", "N", "Al", "N", "Al", "N", "Al", "N", "Ga", "N", "Ga", "N", "Ga", "N", "Al", "N", "Al", "N", "Al", "N", "Ga", "N", "Ga", "N", "Ga", "N", "Al", "N", "Al", "N", "Al", "N", "Ga", "N", "Ga", "N", "Ga", "N", "Al", "Al", "Al", "N", "N", "N", "N", "N", "N", "Ga", "Ga", "Ga", "Al", "Al", "Al", "N", "N", "N", "N", "N", "N", "Ga", "Ga", "Ga", "Al", "Al", "Al", "N", "Rh", "Rh", "Rh", "Rh", "Rh", "Rh", "Rh", "Rh", "Rh", "Rh", "Rh", "Rh", "Rh", "Rh", "Rh", "Rh", "Rh", "Rh", "Rh", "Rh", "Rh", "Rh", "Rh", "Rh", "Rh", "Rh", "Rh", "Rh", "Rh", "Rh", "Rh", "Rh", "Rh", "Rh", "Rh"], "cartesian_positions_angstrom": [[0.078, 0.136, -15.335], [0.98, 3.747, -15.316], [-1.294, 2.274, -15.335], [-2.59, 4.482, -15.312], [-0.372, 5.946, -15.319], [-3.986, 6.673, -15.289], [-1.735, 8.133, -15.296], [-0.812, 4.102, -13.414], [-4.419, 4.872, -13.512], [1.438, 5.502, -13.446], [-3.1, 2.638, -13.329], [-2.195, 6.27, -13.431], [-3.528, 8.404, -13.304], [0.428, 1.888, -13.262], [-3.159, 8.384, -11.426], [-0.023, 3.182, -11.476], [-3.126, 5.074, -11.289], [-3.154, 3.191, -11.337], [0.041, 0.097, -11.323], [0.025, 5.128, -11.286], [-1.602, 7.65, -10.498], [-1.57, 2.536, -10.486], [-4.698, 7.668, -10.494], [-1.557, 5.689, -10.402], [1.591, 5.691, -10.393], [-4.684, 5.72, -10.384], [-1.586, 8.307, -8.662], [-1.566, 3.212, -8.658], [1.562, 3.213, -8.662], [-1.568, 5.102, -8.585], [-4.715, 5.102, -8.587], [1.579, 5.102, -8.584], [0.003, 5.683, -7.708], [0.003, 0.583, -7.704], [-0.004, 7.649, -7.738], [-3.142, 5.678, -7.704], [-0.001, 2.546, -7.726], [-3.15, 7.644, -7.729], [-3.144, 5.104, -5.889], [-3.146, 3.209, -5.917], [0.001, 0.008, -5.888], [-3.147, 8.308, -5.914], [0.001, 5.107, -5.89], [-0.0, 3.212, -5.912], [-1.573, 7.647, -4.994], [-1.573, 5.681, -4.994], [1.573, 2.55, -4.994], [-4.718, 5.681, -4.994], [-1.573, 2.55, -4.994], [1.573, 5.681, -4.994], [-1.573, 5.109, -3.178], [-1.573, 3.217, -3.178], [-4.718, 5.109, -3.178], [-1.573, 8.314, -3.178], [1.573, 5.109, -3.178], [1.573, 3.217, -3.178], [-3.145, 2.55, -2.27], [0.0, 5.681, -2.27], [-3.145, 7.647, -2.27], [-3.145, 5.681, -2.27], [0.0, 2.55, -2.27], [0.0, 0.584, -2.27], [0.0, 5.109, -0.454], [0.0, 3.217, -0.454], [-3.145, 5.109, -0.454], [-3.145, 3.217, -0.454], [0.0, 0.012, -0.454], [-3.145, 8.314, -0.454], [-1.573, 2.55, 0.454], [1.573, 5.681, 0.454], [-1.573, 7.647, 0.454], [-1.573, 5.681, 0.454], [1.573, 2.55, 0.454], [-4.718, 5.681, 0.454], [1.573, 5.109, 2.27], [1.573, 3.217, 2.27], [-1.573, 5.109, 2.27], [-1.573, 3.217, 2.27], [-4.718, 5.109, 2.27], [-1.573, 8.314, 2.27], [0.0, 2.55, 3.178], [0.0, 0.584, 3.178], [-3.145, 2.55, 3.178], [0.0, 5.681, 3.178], [-3.145, 7.647, 3.178], [-3.145, 5.681, 3.178], [0.0, 0.012, 4.994], [-3.145, 8.314, 4.994], [0.0, 5.109, 4.994], [0.0, 3.217, 4.994], [-3.145, 5.109, 4.994], [-3.145, 3.217, 4.994], [1.571, 2.556, 5.908], [-4.718, 5.689, 5.895], [-1.571, 2.553, 5.901], [1.57, 5.685, 5.895], [-1.572, 7.652, 5.903], [-1.572, 5.688, 5.896], [1.567, 5.112, 7.693], [-4.716, 5.116, 7.692], [-1.571, 5.113, 7.694], [-1.567, 3.219, 7.729], [-1.57, 8.318, 7.737], [1.568, 3.218, 7.75], [-0.007, 0.595, 8.58], [-3.142, 5.692, 8.594], [-0.0, 5.685, 8.605], [0.012, 7.652, 8.636], [-3.141, 7.649, 8.639], [-0.01, 2.556, 8.659], [-3.148, 10.217, 10.352], [-3.14, 5.116, 10.38], [-0.009, 5.104, 10.391], [-3.109, 3.23, 10.461], [-3.131, 8.332, 10.495], [-0.03, 3.214, 10.523], [-4.731, 5.724, 11.193], [-1.574, 5.747, 11.254], [1.577, 5.657, 11.272], [-1.529, 7.715, 11.39], [-4.712, 7.719, 11.445], [-1.594, 2.562, 11.55], [1.67, 4.906, 12.974], [-1.609, 5.186, 12.995], [-4.935, 5.702, 13.0], [-1.12, 8.156, 13.276], [-2.288, 3.129, 13.956], [1.592, 2.684, 14.148], [-2.49, 9.126, 14.49], [-0.685, 1.244, 14.697], [0.046, 4.666, 14.749], [-1.234, 6.897, 14.754], [-3.37, 5.474, 14.802], [2.003, 4.407, 16.515], [0.612, 6.581, 16.572], [-5.243, 5.865, 16.576], [-3.023, 7.314, 16.587], [-3.85, 3.682, 16.612], [-0.284, 2.955, 16.631], [-1.626, 5.108, 16.696], [-2.548, 9.129, 18.522], [-0.743, 1.108, 18.53], [-2.101, 3.273, 18.558], [-3.449, 5.483, 18.55], [1.505, 2.576, 18.505], [0.169, 4.76, 18.563], [-1.194, 6.941, 18.531], [-5.23, 5.852, 20.487], [-0.292, 2.931, 20.473], [-1.644, 5.111, 20.497], [-3.004, 7.303, 20.461], [1.964, 4.393, 20.487], [0.594, 6.567, 20.473], [-3.904, 3.654, 20.468], [1.506, 2.574, 22.435], [0.152, 4.748, 22.44], [-1.195, 6.94, 22.42], [-2.526, 9.135, 22.424], [-0.754, 1.106, 22.404], [-2.081, 3.306, 22.417], [-3.442, 5.482, 22.403]]}, "structure_relaxed_in_r2scan": {"lattice_angstrom": [[3.145, 5.098, 0.0], [-6.291, 5.098, 0.0], [-2.621, 1.38, 39.694]], "species": ["Rh", "Rh", "Rh", "Rh", "Rh", "Rh", "Rh", "Rh", "Rh", "Rh", "Rh", "Rh", "Al", "Rh", "N", "N", "Al", "N", "Al", "Al", "Ga", "Ga", "Ga", "N", "N", "N", "N", "N", "N", "Al", "Al", "Al", "N", "N", "Ga", "N", "Ga", "Ga", "Al", "N", "Al", "N", "Al", "N", "Ga", "N", "Ga", "N", "Ga", "N", "Al", "N", "Al", "N", "Al", "N", "Ga", "N", "Ga", "N", "Ga", "N", "Al", "N", "Al", "N", "Al", "N", "Ga", "N", "Ga", "N", "Ga", "N", "Al", "N", "Al", "N", "Al", "N", "Ga", "N", "Ga", "N", "Ga", "N", "Al", "N", "Al", "N", "Al", "N", "Ga", "N", "Ga", "N", "Ga", "N", "Al", "Al", "Al", "N", "N", "N", "N", "N", "N", "Ga", "Ga", "Ga", "Al", "Al", "Al", "N", "N", "N", "N", "N", "N", "Ga", "Ga", "Ga", "Al", "Al", "Al", "N", "Rh", "Rh", "Rh", "Rh", "Rh", "Rh", "Rh", "Rh", "Rh", "Rh", "Rh", "Rh", "Rh", "Rh", "Rh", "Rh", "Rh", "Rh", "Rh", "Rh", "Rh", "Rh", "Rh", "Rh", "Rh", "Rh", "Rh", "Rh", "Rh", "Rh", "Rh", "Rh", "Rh", "Rh", "Rh"], "cartesian_positions_angstrom": [[0.092, 0.122, -15.331], [0.988, 3.722, -15.338], [-1.269, 2.276, -15.351], [-2.598, 4.471, -15.327], [-0.362, 5.932, -15.336], [-3.96, 6.675, -15.314], [-1.72, 8.128, -15.325], [-0.791, 4.085, -13.424], [-4.383, 4.874, -13.533], [1.428, 5.517, -13.5], [-3.11, 2.649, -13.332], [-2.161, 6.272, -13.458], [-3.52, 8.418, -13.321], [0.449, 1.855, -13.282], [-3.161, 8.392, -11.428], [-0.035, 3.183, -11.484], [-3.126, 5.087, -11.3], [-3.152, 3.206, -11.319], [0.024, 0.107, -11.322], [0.034, 5.141, -11.305], [-1.603, 7.654, -10.503], [-1.571, 2.542, -10.476], [-4.708, 7.679, -10.505], [-1.555, 5.692, -10.398], [1.588, 5.696, -10.37], [-4.691, 5.727, -10.378], [-1.586, 8.309, -8.656], [-1.567, 3.214, -8.642], [1.564, 3.214, -8.657], [-1.569, 5.106, -8.592], [-4.717, 5.106, -8.593], [1.577, 5.103, -8.581], [0.001, 5.686, -7.699], [0.003, 0.584, -7.695], [-0.006, 7.649, -7.737], [-3.143, 5.681, -7.7], [-0.001, 2.546, -7.725], [-3.15, 7.644, -7.732], [-3.145, 5.104, -5.891], [-3.147, 3.21, -5.911], [0.001, 0.006, -5.889], [-3.148, 8.307, -5.91], [-0.0, 5.107, -5.891], [0.001, 3.212, -5.907], [-1.573, 7.647, -4.994], [-1.573, 5.681, -4.994], [1.573, 2.55, -4.994], [-4.718, 5.681, -4.994], [-1.573, 2.55, -4.994], [1.573, 5.681, -4.994], [-1.573, 5.109, -3.178], [-1.573, 3.217, -3.178], [-4.718, 5.109, -3.178], [-1.573, 8.314, -3.178], [1.573, 5.109, -3.178], [1.573, 3.217, -3.178], [-3.145, 2.55, -2.27], [0.0, 5.681, -2.27], [-3.145, 7.647, -2.27], [-3.145, 5.681, -2.27], [0.0, 2.55, -2.27], [0.0, 0.584, -2.27], [0.0, 5.109, -0.454], [0.0, 3.217, -0.454], [-3.145, 5.109, -0.454], [-3.145, 3.217, -0.454], [0.0, 0.012, -0.454], [-3.145, 8.314, -0.454], [-1.573, 2.55, 0.454], [1.573, 5.681, 0.454], [-1.573, 7.647, 0.454], [-1.573, 5.681, 0.454], [1.573, 2.55, 0.454], [-4.718, 5.681, 0.454], [1.573, 5.109, 2.27], [1.573, 3.217, 2.27], [-1.573, 5.109, 2.27], [-1.573, 3.217, 2.27], [-4.718, 5.109, 2.27], [-1.573, 8.314, 2.27], [0.0, 2.55, 3.178], [0.0, 0.584, 3.178], [-3.145, 2.55, 3.178], [0.0, 5.681, 3.178], [-3.145, 7.647, 3.178], [-3.145, 5.681, 3.178], [0.0, 0.012, 4.994], [-3.145, 8.314, 4.994], [0.0, 5.109, 4.994], [0.0, 3.217, 4.994], [-3.145, 5.109, 4.994], [-3.145, 3.217, 4.994], [1.571, 2.556, 5.912], [-4.718, 5.69, 5.89], [-1.57, 2.553, 5.905], [1.57, 5.687, 5.89], [-1.573, 7.652, 5.907], [-1.572, 5.69, 5.891], [1.566, 5.113, 7.693], [-4.717, 5.118, 7.694], [-1.573, 5.115, 7.695], [-1.567, 3.22, 7.726], [-1.571, 8.318, 7.735], [1.567, 3.218, 7.748], [-0.008, 0.601, 8.57], [-3.144, 5.697, 8.585], [-0.002, 5.688, 8.594], [0.013, 7.654, 8.642], [-3.144, 7.652, 8.648], [-0.012, 2.561, 8.673], [-3.155, 10.225, 10.35], [-3.142, 5.124, 10.381], [-0.01, 5.114, 10.39], [-3.104, 3.238, 10.454], [-3.133, 8.338, 10.494], [-0.033, 3.222, 10.525], [-4.733, 5.723, 11.185], [-1.576, 5.768, 11.237], [1.573, 5.674, 11.257], [-1.524, 7.726, 11.378], [-4.715, 7.715, 11.458], [-1.6, 2.57, 11.57], [1.666, 4.892, 12.95], [-1.601, 5.212, 12.986], [-4.952, 5.69, 12.999], [-1.121, 8.166, 13.276], [-2.281, 3.164, 13.965], [1.572, 2.676, 14.135], [-2.48, 9.121, 14.523], [-0.718, 1.224, 14.684], [0.061, 4.688, 14.726], [-1.225, 6.905, 14.741], [-3.368, 5.476, 14.782], [1.991, 4.397, 16.505], [0.606, 6.568, 16.566], [-5.246, 5.865, 16.541], [-3.007, 7.302, 16.593], [-3.846, 3.676, 16.61], [-0.278, 2.948, 16.597], [-1.626, 5.086, 16.655], [-2.534, 9.136, 18.502], [-0.738, 1.104, 18.522], [-2.096, 3.274, 18.532], [-3.442, 5.49, 18.524], [1.511, 2.579, 18.496], [0.167, 4.754, 18.554], [-1.189, 6.936, 18.517], [-5.223, 5.85, 20.474], [-0.295, 2.926, 20.457], [-1.638, 5.122, 20.482], [-3.003, 7.301, 20.447], [1.974, 4.398, 20.483], [0.598, 6.568, 20.463], [-3.896, 3.655, 20.455], [1.513, 2.57, 22.412], [0.152, 4.74, 22.418], [-1.189, 6.941, 22.424], [-2.519, 9.136, 22.425], [-0.747, 1.11, 22.395], [-2.09, 3.297, 22.413], [-3.43, 5.495, 22.41]]}}, {"contact_face": "(100)", "contact_strains_percent": [6.0, -6.9], "area_angstrom2": 64.1, "formula": "Al38Ga36N72Rh61", "electron_barrier_eV": 2.29, "hole_barrier_eV": 1.89, "interface_energy_J_per_m2": 1.87, "rough_electron_barrier_at_the_opposite_face_eV": 2.09, "k_mesh": [4, 4, 1], "largest_force_eV_per_angstrom": 0.066, "relaxation_settled": true, "thickest_mixed_layer_angstrom": 0.1, "contact_atoms": 61, "contact_atoms_over_3.6_angstrom_from_the_semiconductors": 38, "structure_from_the_learned_potential": {"lattice_angstrom": [[6.291, 5.098, 0.0], [-6.291, 5.098, 0.0], [0.976, 4.138, 38.626]], "species": ["Rh", "Rh", "Rh", "Rh", "Rh", "Rh", "Rh", "Rh", "Rh", "Rh", "Rh", "Rh", "Rh", "Rh", "Rh", "Rh", "Rh", "Al", "N", "N", "Al", "N", "N", "Al", "Al", "Al", "Ga", "Ga", "Ga", "Ga", "N", "N", "N", "N", "N", "N", "N", "N", "Al", "Al", "Al", "Al", "N", "N", "N", "Ga", "N", "Ga", "Ga", "Ga", "Al", "N", "Al", "N", "Al", "N", "Al", "N", "Ga", "N", "Ga", "N", "Ga", "N", "Ga", "N", "Al", "N", "Al", "N", "Al", "N", "Al", "N", "Ga", "N", "Ga", "N", "Ga", "N", "Ga", "N", "Al", "N", "Al", "N", "Al", "N", "Al", "N", "Ga", "N", "Ga", "N", "Ga", "N", "Ga", "N", "Al", "N", "Al", "N", "Al", "N", "Al", "N", "Ga", "N", "Ga", "N", "Ga", "N", "Ga", "N", "Al", "N", "Al", "N", "Al", "N", "Al", "N", "Ga", "N", "Ga", "N", "Ga", "N", "Ga", "N", "Al", "Al", "Al", "Al", "N", "N", "N", "N", "N", "Ga", "N", "Ga", "Ga", "N", "Ga", "N", "N", "Al", "N", "N", "N", "Al", "Al", "Al", "N", "N", "Ga", "N", "Ga", "N", "Ga", "Ga", "Al", "Rh", "Rh", "Rh", "Rh", "Rh", "Rh", "Rh", "Rh", "Rh", "Rh", "Rh", "Rh", "Rh", "Rh", "Rh", "Rh", "Rh", "Rh", "Rh", "Rh", "Rh", "Rh", "Rh", "Rh", "Rh", "Rh", "Rh", "Rh", "Rh", "Rh", "Rh", "Rh", "Rh", "Rh", "Rh", "Rh", "Rh", "Rh", "Rh", "Rh", "Rh", "Rh", "Rh", "Rh"], "cartesian_positions_angstrom": [[3.77, 4.91, -15.596], [1.651, 6.666, -15.585], [-0.488, 8.334, -15.668], [-1.978, 2.444, -15.17], [-4.145, 4.133, -15.162], [-0.138, 4.58, -15.365], [-2.271, 6.342, -15.272], [0.088, 0.736, -15.159], [1.928, 2.872, -15.308], [-2.026, 4.492, -13.545], [1.923, 4.932, -13.667], [-4.189, 6.036, -13.467], [0.262, 8.979, -13.273], [4.535, 5.742, -13.261], [0.052, 2.759, -13.392], [2.532, 7.501, -13.192], [-0.199, 6.464, -13.578], [3.805, 3.113, -13.313], [0.014, 8.404, -11.263], [3.212, 3.196, -11.46], [-0.02, 5.096, -11.398], [-3.187, 3.2, -11.344], [0.013, 3.202, -11.385], [-3.176, 5.084, -11.29], [-0.004, 10.276, -11.217], [3.095, 5.097, -11.289], [1.615, 2.568, -10.517], [-1.587, 2.569, -10.498], [1.545, 7.626, -10.435], [-1.547, 7.632, -10.47], [-4.71, 5.732, -10.382], [1.533, 5.67, -10.408], [-1.58, 5.682, -10.432], [4.678, 5.723, -10.409], [1.585, 3.21, -8.67], [1.574, 8.308, -8.618], [-1.576, 8.303, -8.645], [-1.571, 3.212, -8.657], [1.559, 5.096, -8.595], [-1.568, 5.1, -8.608], [-4.714, 5.102, -8.58], [4.706, 5.097, -8.592], [3.138, 5.679, -7.711], [-0.007, 5.68, -7.707], [-3.139, 5.678, -7.708], [3.153, 7.645, -7.721], [-0.007, 0.582, -7.716], [0.005, 2.55, -7.743], [-3.148, 7.642, -7.726], [-0.003, 7.645, -7.713], [-0.001, 5.103, -5.891], [0.002, 3.207, -5.919], [-3.142, 5.105, -5.889], [-3.143, 3.211, -5.905], [3.144, 5.106, -5.89], [3.145, 3.211, -5.91], [-0.001, 0.012, -5.89], [-0.002, 8.312, -5.903], [-1.573, 2.55, -4.994], [4.718, 5.681, -4.994], [1.573, 7.647, -4.994], [1.573, 5.681, -4.994], [1.573, 2.55, -4.994], [-4.718, 5.681, -4.994], [-1.573, 7.647, -4.994], [-1.573, 5.681, -4.994], [1.573, 5.109, -3.178], [1.573, 3.217, -3.178], [-1.573, 5.109, -3.178], [-1.573, 3.217, -3.178], [4.718, 5.109, -3.178], [-1.573, 8.314, -3.178], [-4.718, 5.109, -3.178], [1.573, 8.314, -3.178], [0.0, 2.55, -2.27], [0.0, 0.584, -2.27], [-3.145, 2.55, -2.27], [3.145, 5.681, -2.27], [3.145, 2.55, -2.27], [-3.145, 5.681, -2.27], [0.0, 7.647, -2.27], [0.0, 5.681, -2.27], [3.145, 5.109, -0.454], [3.145, 3.217, -0.454], [0.0, 5.109, -0.454], [0.0, 3.217, -0.454], [0.0, 0.012, -0.454], [0.0, 8.314, -0.454], [-3.145, 5.109, -0.454], [-3.145, 3.217, -0.454], [1.573, 2.55, 0.454], [-4.718, 5.681, 0.454], [-1.573, 2.55, 0.454], [4.718, 5.681, 0.454], [-1.573, 7.647, 0.454], [-1.573, 5.681, 0.454], [1.573, 7.647, 0.454], [1.573, 5.681, 0.454], [4.718, 5.109, 2.27], [-1.573, 8.314, 2.27], [1.573, 5.109, 2.27], [1.573, 3.217, 2.27], [-4.718, 5.109, 2.27], [1.573, 8.314, 2.27], [-1.573, 5.109, 2.27], [-1.573, 3.217, 2.27], [3.145, 2.55, 3.178], [-3.145, 5.681, 3.178], [0.0, 2.55, 3.178], [0.0, 0.584, 3.178], [0.0, 7.647, 3.178], [0.0, 5.681, 3.178], [-3.145, 2.55, 3.178], [3.145, 5.681, 3.178], [0.0, 0.012, 4.994], [0.0, 8.314, 4.994], [3.145, 5.109, 4.994], [3.145, 3.217, 4.994], [-3.145, 5.109, 4.994], [-3.145, 3.217, 4.994], [0.0, 5.109, 4.994], [0.0, 3.217, 4.994], [-1.574, 7.647, 5.897], [-1.571, 5.683, 5.906], [1.576, 2.553, 5.894], [-4.717, 5.688, 5.896], [1.571, 7.646, 5.893], [1.573, 5.682, 5.913], [-1.572, 2.552, 5.894], [4.714, 5.686, 5.899], [-4.714, 5.114, 7.706], [4.713, 5.111, 7.71], [-1.571, 5.115, 7.725], [1.575, 5.112, 7.737], [1.583, 3.22, 7.713], [1.567, 8.316, 7.71], [-1.577, 8.316, 7.715], [-1.575, 3.218, 7.717], [-0.003, 0.597, 8.596], [0.012, 2.556, 8.592], [-3.148, 5.698, 8.62], [3.134, 7.63, 8.592], [-0.005, 7.635, 8.606], [-0.002, 5.682, 8.652], [-3.143, 7.658, 8.628], [3.153, 5.676, 8.653], [-3.163, 3.231, 10.394], [-0.005, 10.182, 10.389], [-0.038, 8.311, 10.413], [0.051, 3.263, 10.416], [3.127, 3.245, 10.466], [-3.16, 5.109, 10.436], [0.005, 5.153, 10.507], [3.172, 5.143, 10.51], [-1.618, 5.701, 11.324], [1.59, 5.774, 11.316], [-1.547, 2.652, 11.233], [-4.75, 5.657, 11.247], [1.563, 2.54, 11.378], [4.794, 5.757, 11.326], [-1.606, 7.652, 11.374], [1.545, 7.735, 11.393], [-0.888, 0.924, 13.136], [-4.819, 4.652, 13.144], [-2.067, 5.451, 13.4], [1.703, 5.742, 13.381], [-0.173, 3.523, 13.562], [3.792, 3.98, 13.521], [-2.787, 2.904, 13.35], [-0.333, 7.547, 13.55], [-4.273, 7.137, 13.745], [3.728, 6.108, 15.141], [-0.396, 9.535, 15.122], [1.903, 4.001, 15.371], [1.67, 7.798, 15.17], [-0.135, 5.674, 15.339], [-4.005, 5.272, 15.588], [-2.236, 7.34, 15.386], [0.124, 1.893, 15.587], [-1.912, 3.643, 15.614], [-3.807, 3.493, 17.553], [-1.997, 5.598, 17.358], [-0.197, 7.675, 17.124], [-1.716, 1.79, 17.548], [0.101, 3.905, 17.348], [1.881, 5.986, 17.145], [-5.916, 5.191, 17.544], [-4.092, 7.288, 17.34], [4.011, 4.285, 17.095], [-1.774, 3.776, 19.319], [0.047, 5.888, 19.101], [0.611, 8.483, 19.532], [0.324, 2.085, 19.313], [2.154, 4.19, 19.092], [2.71, 6.796, 19.537], [-3.876, 5.472, 19.32], [-2.075, 7.574, 19.119], [-1.483, 10.186, 19.511], [0.278, 4.09, 21.054], [0.841, 6.699, 21.509], [-3.629, 3.672, 21.304], [-3.919, 7.471, 21.064], [2.95, 4.997, 21.531], [-1.562, 1.962, 21.293], [-1.818, 5.787, 21.067], [-1.264, 8.408, 21.522], [-5.761, 5.361, 21.287]]}, "structure_relaxed_in_r2scan": {"lattice_angstrom": [[6.291, 5.098, 0.0], [-6.291, 5.098, 0.0], [1.013, 4.173, 38.655]], "species": ["Rh", "Rh", "Rh", "Rh", "Rh", "Rh", "Rh", "Rh", "Rh", "Rh", "Rh", "Rh", "Rh", "Rh", "Rh", "Rh", "Rh", "Al", "N", "N", "Al", "N", "N", "Al", "Al", "Al", "Ga", "Ga", "Ga", "Ga", "N", "N", "N", "N", "N", "N", "N", "N", "Al", "Al", "Al", "Al", "N", "N", "N", "Ga", "N", "Ga", "Ga", "Ga", "Al", "N", "Al", "N", "Al", "N", "Al", "N", "Ga", "N", "Ga", "N", "Ga", "N", "Ga", "N", "Al", "N", "Al", "N", "Al", "N", "Al", "N", "Ga", "N", "Ga", "N", "Ga", "N", "Ga", "N", "Al", "N", "Al", "N", "Al", "N", "Al", "N", "Ga", "N", "Ga", "N", "Ga", "N", "Ga", "N", "Al", "N", "Al", "N", "Al", "N", "Al", "N", "Ga", "N", "Ga", "N", "Ga", "N", "Ga", "N", "Al", "N", "Al", "N", "Al", "N", "Al", "N", "Ga", "N", "Ga", "N", "Ga", "N", "Ga", "N", "Al", "Al", "Al", "Al", "N", "N", "N", "N", "N", "Ga", "N", "Ga", "Ga", "N", "Ga", "N", "N", "Al", "N", "N", "N", "Al", "Al", "Al", "N", "N", "Ga", "N", "Ga", "N", "Ga", "Ga", "Al", "Rh", "Rh", "Rh", "Rh", "Rh", "Rh", "Rh", "Rh", "Rh", "Rh", "Rh", "Rh", "Rh", "Rh", "Rh", "Rh", "Rh", "Rh", "Rh", "Rh", "Rh", "Rh", "Rh", "Rh", "Rh", "Rh", "Rh", "Rh", "Rh", "Rh", "Rh", "Rh", "Rh", "Rh", "Rh", "Rh", "Rh", "Rh", "Rh", "Rh", "Rh", "Rh", "Rh", "Rh"], "cartesian_positions_angstrom": [[3.733, 4.892, -15.614], [1.646, 6.668, -15.606], [-0.513, 8.327, -15.676], [-2.018, 2.444, -15.203], [-4.164, 4.13, -15.18], [-0.166, 4.565, -15.374], [-2.288, 6.336, -15.3], [0.052, 0.752, -15.178], [1.933, 2.864, -15.323], [-2.058, 4.492, -13.559], [1.882, 4.928, -13.693], [-4.232, 6.03, -13.484], [0.173, 8.989, -13.285], [4.52, 5.752, -13.284], [0.042, 2.765, -13.396], [2.5, 7.491, -13.193], [-0.208, 6.472, -13.631], [3.75, 3.1, -13.318], [0.021, 8.412, -11.252], [3.216, 3.199, -11.442], [-0.015, 5.12, -11.408], [-3.171, 3.216, -11.358], [0.018, 3.222, -11.377], [-3.157, 5.104, -11.301], [0.015, 10.278, -11.214], [3.087, 5.103, -11.312], [1.619, 2.577, -10.515], [-1.579, 2.578, -10.498], [1.557, 7.637, -10.442], [-1.545, 7.644, -10.461], [-4.696, 5.736, -10.372], [1.538, 5.678, -10.4], [-1.57, 5.69, -10.415], [4.684, 5.728, -10.421], [1.586, 3.213, -8.661], [1.579, 8.312, -8.615], [-1.573, 8.312, -8.633], [-1.569, 3.215, -8.65], [1.561, 5.101, -8.6], [-1.565, 5.106, -8.608], [-4.708, 5.107, -8.582], [4.709, 5.105, -8.601], [3.141, 5.683, -7.709], [-0.002, 5.685, -7.7], [-3.136, 5.683, -7.7], [3.156, 7.646, -7.722], [-0.004, 0.587, -7.713], [0.008, 2.552, -7.743], [-3.146, 7.645, -7.725], [0.001, 7.648, -7.715], [-0.001, 5.104, -5.893], [0.002, 3.208, -5.916], [-3.142, 5.105, -5.891], [-3.143, 3.211, -5.904], [3.145, 5.106, -5.894], [3.145, 3.212, -5.907], [-0.002, 0.012, -5.894], [-0.001, 8.313, -5.901], [-1.573, 2.55, -4.994], [4.718, 5.681, -4.994], [1.573, 7.647, -4.994], [1.573, 5.681, -4.994], [1.573, 2.55, -4.994], [-4.718, 5.681, -4.994], [-1.573, 7.647, -4.994], [-1.573, 5.681, -4.994], [1.573, 5.109, -3.178], [1.573, 3.217, -3.178], [-1.573, 5.109, -3.178], [-1.573, 3.217, -3.178], [4.718, 5.109, -3.178], [-1.573, 8.314, -3.178], [-4.718, 5.109, -3.178], [1.573, 8.314, -3.178], [0.0, 2.55, -2.27], [0.0, 0.584, -2.27], [-3.145, 2.55, -2.27], [3.145, 5.681, -2.27], [3.145, 2.55, -2.27], [-3.145, 5.681, -2.27], [0.0, 7.647, -2.27], [0.0, 5.681, -2.27], [3.145, 5.109, -0.454], [3.145, 3.217, -0.454], [0.0, 5.109, -0.454], [0.0, 3.217, -0.454], [0.0, 0.012, -0.454], [0.0, 8.314, -0.454], [-3.145, 5.109, -0.454], [-3.145, 3.217, -0.454], [1.573, 2.55, 0.454], [-4.718, 5.681, 0.454], [-1.573, 2.55, 0.454], [4.718, 5.681, 0.454], [-1.573, 7.647, 0.454], [-1.573, 5.681, 0.454], [1.573, 7.647, 0.454], [1.573, 5.681, 0.454], [4.718, 5.109, 2.27], [-1.573, 8.314, 2.27], [1.573, 5.109, 2.27], [1.573, 3.217, 2.27], [-4.718, 5.109, 2.27], [1.573, 8.314, 2.27], [-1.573, 5.109, 2.27], [-1.573, 3.217, 2.27], [3.145, 2.55, 3.178], [-3.145, 5.681, 3.178], [0.0, 2.55, 3.178], [0.0, 0.584, 3.178], [0.0, 7.647, 3.178], [0.0, 5.681, 3.178], [-3.145, 2.55, 3.178], [3.145, 5.681, 3.178], [0.0, 0.012, 4.994], [0.0, 8.314, 4.994], [3.145, 5.109, 4.994], [3.145, 3.217, 4.994], [-3.145, 5.109, 4.994], [-3.145, 3.217, 4.994], [0.0, 5.109, 4.994], [0.0, 3.217, 4.994], [-1.574, 7.645, 5.899], [-1.571, 5.683, 5.901], [1.575, 2.55, 5.897], [-4.718, 5.686, 5.894], [1.571, 7.644, 5.894], [1.574, 5.682, 5.911], [-1.572, 2.55, 5.897], [4.715, 5.685, 5.897], [-4.716, 5.108, 7.706], [4.712, 5.103, 7.71], [-1.572, 5.108, 7.721], [1.574, 5.104, 7.736], [1.58, 3.213, 7.714], [1.567, 8.308, 7.707], [-1.577, 8.308, 7.714], [-1.575, 3.211, 7.716], [-0.006, 0.59, 8.592], [0.008, 2.547, 8.6], [-3.146, 5.691, 8.608], [3.134, 7.622, 8.596], [-0.004, 7.627, 8.609], [-0.003, 5.676, 8.64], [-3.144, 7.649, 8.632], [3.153, 5.671, 8.646], [-3.168, 3.218, 10.394], [-0.007, 10.171, 10.391], [-0.034, 8.298, 10.408], [0.038, 3.254, 10.415], [3.129, 3.239, 10.461], [-3.164, 5.099, 10.426], [-0.004, 5.144, 10.494], [3.172, 5.136, 10.503], [-1.626, 5.691, 11.31], [1.584, 5.767, 11.3], [-1.556, 2.641, 11.256], [-4.748, 5.649, 11.229], [1.563, 2.523, 11.375], [4.793, 5.736, 11.34], [-1.6, 7.641, 11.387], [1.54, 7.728, 11.412], [-0.884, 0.94, 13.162], [-4.816, 4.655, 13.168], [-2.109, 5.44, 13.403], [1.711, 5.78, 13.371], [-0.156, 3.564, 13.575], [3.786, 3.999, 13.48], [-2.791, 2.887, 13.36], [-0.349, 7.532, 13.569], [-4.298, 7.121, 13.74], [3.71, 6.093, 15.152], [-0.416, 9.531, 15.119], [1.899, 4.005, 15.351], [1.665, 7.796, 15.172], [-0.156, 5.672, 15.363], [-3.988, 5.277, 15.589], [-2.243, 7.377, 15.374], [0.112, 1.905, 15.572], [-1.912, 3.666, 15.615], [-3.799, 3.518, 17.554], [-2.001, 5.622, 17.362], [-0.209, 7.678, 17.14], [-1.704, 1.814, 17.545], [0.096, 3.91, 17.356], [1.877, 5.982, 17.162], [-5.911, 5.211, 17.548], [-4.097, 7.31, 17.333], [3.998, 4.288, 17.123], [-1.772, 3.79, 19.326], [0.037, 5.893, 19.115], [0.631, 8.518, 19.531], [0.322, 2.098, 19.333], [2.134, 4.19, 19.112], [2.719, 6.824, 19.545], [-3.858, 5.498, 19.308], [-2.074, 7.592, 19.134], [-1.469, 10.219, 19.51], [0.288, 4.108, 21.068], [0.858, 6.732, 21.513], [-3.62, 3.7, 21.307], [-3.908, 7.492, 21.069], [2.975, 5.023, 21.516], [-1.549, 1.979, 21.3], [-1.816, 5.798, 21.075], [-1.228, 8.44, 21.512], [-5.724, 5.388, 21.303]]}}], "notes_on_the_results": {"known_limit": "This design's search didn't favour stoichiometric faces. ", "notes": ["the chemical potentials given are in the middle of the range that the two crystals allow; the search could add or remove atoms at those, as if from a reservoir, and the interface energy includes what that gained; had the two crystals been their only source, with pure elements left over, the same cells would give about 3.5 J/m², or less if those elements reacted in turn"]}, "run_times": ["structure search with the learned potential PET-MAD, 7 runs (148 to 207 atoms): 491 to 971 s each on 16 vCPUs (AMD EPYC, Intel Xeon).", "r²SCAN relaxation in our DFT code, 4 runs (155 to 207 atoms): 117 to 248 s each on 16 vCPUs (AMD EPYC).", "r²SCAN single point in our DFT code (156 atoms): 756 s on 16 vCPUs (AMD EPYC).", "r²SCAN single point in our DFT code, 3 runs (155 to 207 atoms): 212 to 365 s each on 16 vCPUs (AMD EPYC)."]}